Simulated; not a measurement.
{"formula": "Tl2MoI4Cl2", "space_group": "P-1", "property": "electric field gradients and quadrupole couplings", "method": {"name": "r²SCAN+U+rVV10 (U = 2.7 eV on Mo)", "program": "dft", "known_error": "In our tests on 74 crystals, none a known magnet or with a U, 83 quadrupole couplings lay typically 10% from the measured ones, but small ones can be far off, and in four salts with nearly degenerate d orbitals Fe's Mössbauer splittings were mostly 1.6 to 3 times too large."}, "notes": ["The gradients are for atoms at rest. Vzz is the tensor's principal value of largest size. A coupling is the size of eQVzz/h, for the isotope's tabulated quadrupole moment Q (Stone, IAEA, INDC(NDS)-0833, 2021). A site's number counts its element's sites in the structure's order.", "Spin–orbit coupling is left out, which can move the gradients at and beside Tl and I. In our tests it moved some heavy elements' by next to nothing, and Bi's in Bi₂Se₃ by over half.", "We haven't compared a gradient at Tl with measurement, so the known error doesn't cover it.", "The gradients are those of the magnetic state, whose order, uneven filling of the orbitals or slight distortion can give a site a gradient or an asymmetry that the structure's symmetry forbids. Where it makes a site's atoms differ, the largest is given. An NQR line leaves out the hyperfine field of that order, which would split it.", "The remaining notes are on the crystal's structure and ground state.", "r²SCAN+U+rVV10 can choose the wrong magnetic order, or give one to a crystal that really has none."], "caution": "The crystal's structure or ground state is in some doubt; see the notes after the results.", "structure": {"cell": {"a": 6.224, "b": 6.914, "c": 7.438, "alpha": 105.81, "beta": 93.45, "gamma": 98.63}, "sites": [["Tl", "2i", 0.1663, 0.7501, 0.4338], ["Mo", "1a", 0, 0, 0], ["I", "2i", 0.2057, 0.6554, 0.9436], ["I", "2i", 0.3057, 0.2229, 0.3141], ["Cl", "2i", 0.229, 0.1237, 0.7843]], "relaxed_in": "r²SCAN+U+rVV10 (U = 2.7 eV on Mo)", "starting_structure": "a calculated one from the Alexandria database"}, "values": {"sites": {"Tl": {"Vzz_1e21_V_per_m2": -5.41, "asymmetry": 0.6}, "Mo": {"Vzz_1e21_V_per_m2": -5.53, "asymmetry": 0.18, "isotope": "95Mo", "quadrupole_coupling_size_MHz": 2.94, "highest_NQR_line_MHz": 0.877}, "I1": {"Vzz_1e21_V_per_m2": -37.3, "asymmetry": 0.78, "isotope": "127I", "quadrupole_coupling_size_MHz": 621, "highest_NQR_line_MHz": 170}, "I2": {"Vzz_1e21_V_per_m2": 28.1, "asymmetry": 0.25, "isotope": "127I", "quadrupole_coupling_size_MHz": 468, "highest_NQR_line_MHz": 139}, "Cl": {"Vzz_1e21_V_per_m2": 9.83, "asymmetry": 0.07, "Vzz_axis": "towards a neighbouring Mo", "isotope": "35Cl", "quadrupole_coupling_size_MHz": 19.4, "highest_NQR_line_MHz": 9.72}}}, "ground_state": {"method": "r²SCAN+U+rVV10", "program": "dft", "energy_above_hull_meV_per_atom": 67, "magnetic_order": "antiferromagnetic", "kind_of_order_is_decided_in_this_method": false}, "notes_on_the_results": {"notes": ["By Löwdin's projections, Cl's p orbital along the axis of Vzz holds 1.72 electrons, and the two across it 1.87 each on average. These counts move charge from anions to cations, so they compare only between sites with like neighbours, and to about 0.03 electron. In our tests an imbalance of under 0.2 electron followed the gradient poorly.", "The remaining notes are on the crystal's structure and ground state.", "The crystal's relaxation began in space group C2/m with 9 atoms in the primitive cell, and didn't keep that symmetry.", "The magnetic order is undecided, since the lowest states are too close to rank with confidence.", "The gap depends on the order: in r²SCAN+U+rVV10 and on the same k-points, another state, with a net moment of 2.0 μB per formula unit, has a gap that is 0.07 eV narrower.", "Against the structure on which the magnetic orders were first compared, the lowest one's relaxation strains the crystal by up to 10.6% and shifts atoms by up to 0.80 Å.", "The gap in r²SCAN+U+rVV10 may be too narrow, but a U on Mo or W can also open a gap in a crystal that is really a metal."]}, "run_times": {"this_property": ["r²SCAN+U+rVV10 single point with electric field gradients (18 atoms, 72 k-points, spin-polarised): 3.0 min on 16 vCPUs (Intel Xeon).", "r²SCAN+U+rVV10 single point (18 atoms, 72 k-points, spin-polarised): 3.0 min on 16 vCPUs (Intel Xeon).", "Together these used 97 vCPU-minutes."]}}